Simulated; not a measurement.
{"formula": "AgMn2GeTe4", "space_group": "I-42m", "property": "band gap", "method": {"name": "HSE06, without phonons or spin–orbit coupling", "program": "dft", "known_error": "In our tests on eight chalcogenides of divalent manganese, HSE06 missed the measured gap by 0.3 eV on average, and was about 1 eV too narrow in the one oxide."}, "notes": ["The least direct gap is taken within one spin.", "Spin–orbit coupling, which is left out, may narrow or close this gap.", "In our tests on 257 tellurides, it took 0.2 eV off the gap in the median, and up to 0.6.", "HSE06's band edges were sought on its k-mesh, at points where the ground state's bands lie at or near their edges, and where its own levels pointed to a narrower gap. So a place that symmetry doesn't fix is usually taken from those bands, and is only rough.", "HSE06 can hold up moments and open a false gap in a compound that is really a metal, as many with one d electron or a mixed valence are.", "HSE06 with spin–orbit coupling isn't set up here for magnets.", "Coordinates of k are in the reciprocal axes of the conventional cell.", "The remaining notes are on the crystal's structure and ground state.", "r²SCAN+rVV10 can give a metal moments that are too large, or that the real one lacks, and can choose the wrong order."], "caution": "The crystal's structure or ground state is in some doubt; see the notes after the results.", "structure": {"cell": {"a": 6.35, "c": 12.397}, "sites": [["Ag", "2a", 0, 0, 0], ["Mn", "4d", 0, 0.5, 0.25], ["Ge", "2b", 0, 0, 0.5], ["Te", "8i", 0.2462, 0.2462, 0.3715]], "relaxed_in": "r²SCAN+rVV10", "starting_structure": "a calculated one from the Alexandria database"}, "values": {"band_gap_eV": 0.05, "gap_type": "between opposite spins", "valence_top_at": "near k = (0.29, 0, 0)", "conduction_bottom_at": "zone-boundary point k = (0.5, 0.5, 0)", "least_direct_gap_eV": 0.54, "least_direct_gap_at": "Γ", "band_gap_with_spin_orbit_eV": null}, "ground_state": {"method": "r²SCAN+rVV10", "program": "dft", "energy_above_hull_meV_per_atom": 72, "band_gap_eV": 0.0, "band_gap_with_spin_orbit_eV": 0.0, "magnetic_order": "ferromagnetic"}, "notes_on_the_results": {"notes": ["The valence top is in the minority spin, and the conduction bottom in the other.", "The remaining notes are on the crystal's structure and ground state.", "The ground state's bands, in r²SCAN+rVV10, touch or overlap only slightly, and that functional can close a real gap."]}, "run_times": {"this_property": ["HSE06 single point with band energies, 3 runs (8 atoms, 75 k-points, spin-polarised): from 59 s (bands at 3 k-points) to 67 s (bands at 5 k-points) on 16 vCPUs (AMD EPYC), summing to 3.2 min.", "PBEsol+U single point, 2 runs (8 atoms, 16 k-points, spin-polarised): 7 to 8 s each on 4 vCPUs (AMD EPYC).", "PBEsol+U search for the lowest filling of the orbitals (8 atoms, 16 k-points, spin-polarised, light settings): 15 s on 4 vCPUs (AMD EPYC).", "Together these used 53 vCPU-minutes."]}}